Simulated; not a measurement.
{"formula": "CuScAs2O7", "space_group": "C2", "property": "band gap under pressure", "method": {"name": "r²SCAN, from cells of slightly less and more volume with the shape and atoms relaxed, at 0 K", "program": "dft", "known_error": "In our tests of r²SCAN on nine mostly stiff crystals without moments, the gap's dE/d ln V was on average 1.0 eV from the measured one and its dE/dP 7 meV per GPa, though a soft crystal's error per GPa can be many times that."}, "notes": ["The remaining notes are on the crystal's structure and ground state.", "r²SCAN binds monovalent Cu in oxides too weakly against divalent Cu and the metal, by about 0.1 eV for each Cu atom in our test against measurement. So it makes Cu₂O unstable against CuO and Cu, though the real one is stable.", "r²SCAN puts Cu's and Ag's filled d levels too high, so such a compound's gap is typically 0.8 to 1.5 eV too narrow, and can close."], "caution": "Some of these results are doubtful; see the notes after them.", "structure": {"cell": {"a": 6.86, "b": 8.476, "c": 4.922, "beta": 103.93}, "sites": [["Cu", "2a", 0, 0, 0], ["Sc", "2a", 0, 0.6251, 0], ["As", "4c", 0.2104, 0.2865, 0.4104], ["O", "2b", 0, 0.2044, 0.5], ["O", "4c", 0.1155, 0.8075, 0.2853], ["O", "4c", 0.1559, 0.4624, 0.2656], ["O", "4c", 0.246, 0.1485, 0.1795]], "relaxed_in": "r²SCAN", "starting_structure": "a calculated one from the Open Quantum Materials Database"}, "values": {"gap_slope_with_pressure_meV_per_GPa": 4.6, "gap_slope_with_log_volume_eV": -0.52, "least_direct_gap_slope_with_log_volume_eV": -0.84, "hydrostatic_bulk_modulus_GPa": 113}, "ground_state": {"method": "r²SCAN", "program": "dft", "energy_above_hull_meV_per_atom": 60, "band_gap_eV": 0.57, "magnetic_order": "none"}, "notes_on_the_results": {"notes": ["With 2% less and more volume (steps of 0.02 in ln V), and the shape and atoms relaxed, the pressure changes by +2.36 and −2.16 GPa, which is a bulk modulus of 113 GPa. Each 1% of volume changes a by 0.42%, b by 0.41% and c by 0.20%, and the angles too.", "The r²SCAN gap changes by +11 meV when squeezed and by −9 meV when stretched, so dE/d ln V is −0.52 eV and dE/dP is 4.6 meV per GPa.", "The least direct gap changes by +17 meV when squeezed and by −16 meV when stretched, so its dE/d ln V is −0.84 eV and its dE/dP is 7.4 meV per GPa.", "A slope of under 1 eV in the volume is within the method's error, so even its sign is unsure."]}, "run_times": {"this_property": ["r²SCAN relaxation in a fixed cell, 7 runs (11 atoms, 288 k-points): from 14 s (2 steps) to 72 s (6 steps) on 16 vCPUs (Intel Xeon), summing to 4.7 min.", "r²SCAN single point with band energies, 3 runs (11 atoms): from 46 s (160 k-points, bands at 80 k-points) to 49 s (200 k-points, bands at 67 k-points) on 4 vCPUs (Intel Xeon), summing to 2.4 min.", "Together these used 85 vCPU-minutes."]}}